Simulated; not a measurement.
{"formula": "SrZrO3", "space_group": "Pnma", "property": "surface energy and band edges", "of": {"face": "(0 1 0)", "terminations": ["O, with Zr at 0.32 Å beneath it as cut", "SrO, with O at 1.73 Å beneath it as cut"]}, "method": {"name": "r²SCAN on a slab, with HSE06 for the band edges that are marked so", "program": "dft", "known_error": "In our tests on ten faces, ionisation energies were on average 0.4 eV off in HSE06 and 0.8 in r²SCAN, and up to 1.1 and 1.7 too low (MgO), and seven faces' affinities 0.3 and 0.4 eV off on average, and up to 0.9 and 1.2; the surface energy is untested."}, "notes": ["The band edges are the crystal's own, and leave out the face's states in the gap, which either side may hold.", "The cut breaks 17.7 Sr–O (2.55 to 2.90 Å) and 5.9 Zr–O (2.10 Å) bonds per nm², for the two new faces together.", "The slab's two sides differ, so its energy and stress are their means, and any pair of numbers is in the order of the terminations.", "The slab is bare and stoichiometric. A learned potential (PET-OMat) chose its cut and starting positions, from which r²SCAN relaxed it, with its middle held. A reconstruction may have been missed.", "The remaining notes are on the crystal's structure and ground state.", "The gap in r²SCAN is typically 20 to 30% too narrow, by our tests."], "structure": {"cell": {"a": 5.84, "b": 8.209, "c": 5.793}, "sites": [["Sr", "4c", 0.0306, 0.25, 0.4933], ["Zr", "4a", 0, 0, 0], ["O", "4c", 0.4812, 0.25, 0.5745], ["O", "8d", 0.2145, 0.5393, 0.7143]], "relaxed_in": "r²SCAN", "starting_structure": "a measured one from the Crystallography Open Database", "slab": {"atoms": 60, "thickness_A": 24.6, "surface_cell": {"a": 5.79, "b": 5.84, "gamma": 90.0}}}, "values": {"mean_surface_energy_J_per_m2": 1.25, "ionisation_energy_eV": [5.97, 4.37], "electron_affinity_eV": [1.68, 0.08], "ionisation_energy_hse06_eV": [6.6, 5.07], "electron_affinity_hse06_eV": [1.29, -0.25], "filled_surface_states_above_valence_top_eV": 0.89, "mean_tensile_surface_stress_averaged_over_directions_N_per_m": 0.8, "outer_atoms_move_out_from_slab_middle_A": [{"O": -0.13}, {"Sr": -0.16, "O": -0.01}]}, "ground_state": {"method": "r²SCAN", "program": "dft", "energy_above_hull_meV_per_atom": 0, "magnetic_order": "none"}, "notes_on_the_results": {"notes": ["The slab's lowest empty level lies 0.6 eV below the crystal's conduction band. It isn't counted as a state of the face, since it is bound by under 0.7 eV, if at all, and so probably spreads into the vacuum."]}, "run_times": {"this_property": ["The learned potential PET-OMat, first guess at the structure, which DFT may not use (20 atoms): 9 s on 4 vCPUs (AMD EPYC).", "The learned potential PET-OMat, screening and relaxations of candidate slabs, 3 runs (at most 128 atoms): from 66 s (1 face) to 5.6 min (12 faces) on 16 vCPUs (AMD EPYC), summing to 7.8 min.", "r²SCAN relaxation in a fixed cell, 6 runs (cell with vacuum): from 1.7 min (40 atoms, 9 k-points, 5 steps) to 4.1 min (60 atoms, 9 k-points, 10 steps) on 16 vCPUs, summing to 17 min.", "r²SCAN single point, 8 runs: from 6 s (20 atoms, 48 k-points) to 52 s (40 atoms, 12 k-points, cell with vacuum) on 4 vCPUs (AMD EPYC), summing to 3.4 min.", "r²SCAN single point, 5 runs (cell with vacuum): from 42 s (40 atoms, 16 k-points) to 91 s (60 atoms, 16 k-points) on 16 vCPUs, summing to 5.3 min.", "r²SCAN single point with band energies, 3 runs (60 atoms, cell with vacuum): from 3.6 min (12 k-points, bands at 22 k-points) to 6.7 min (16 k-points, bands at 28 k-points) on 16 vCPUs, summing to 14 min.", "r²SCAN single point with band energies (20 atoms, 24 k-points, bands at 1 k-point): 5 s on 4 vCPUs (AMD EPYC).", "HSE06 single point with band energies (20 atoms, 24 k-points, bands at 4 k-points): 88 s on 16 vCPUs (Intel Xeon).", "HSE06 single point, 3 runs (40 atoms, cell with vacuum): from 5.7 min to 8.9 min (both of those: 6 k-points) on 16 vCPUs, summing to 21 min.", "Together these used 18 vCPU-hours.", "These runs were for 3 cuts of its faces together."]}}